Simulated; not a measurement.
{"step": "TiCl2* → TiCl* + Cl*", "face": "TiSi(210)", "about": "Part of a network of reactions for the thermal atomic layer deposition of TiSi on itself. The slab was cut from the crystal at rev-vdW-DF2's lattice (a = 6.520, b = 3.632, c = 4.994 Å), and is 8.2 Å thick, with its lowest 56% of atoms held and Si outermost. In rev-vdW-DF2 it had the lowest surface energy of 38 endings of 9 low-index faces that aren't polar, each in its smallest cell, at chemical potentials midway between those of the film's equilibria with its two neighbouring solids. In rev-vdW-DF2's tests of this slab with Cl, CO and an adatom, a finer k-mesh than the energies' moved an energy of adsorption by up to 0.005 eV (0.3%), a wider cell (where the site was the same) by 0.006 eV (0.4%), and more held layers by 0.03 eV (1.6%), where the percentages are of those energies' mean size.", "method": "Plane-wave PAW DFT in our DFT code. rev-vdW-DF2 made the structures and vibrations, from starts that learned potentials proposed, and r²SCAN+rVV10, optB88-vdW and RPBE are single points on those structures. optB88-vdW is close kin to rev-vdW-DF2, so their agreement shows little, and RPBE has no dispersion, so it binds large fragments too weakly. A star marks what is adsorbed. Each fragment is alone in its cell on a clean face, where a film that grows is crowded and rough. Energies are electronic, with no zero-point energy unless they say so. The slab is Ti32Si32, with its lowest 36 atoms held, in a cell of 0.97 nm² by 22.5 Å, with a dipole correction. Its k-mesh is 2×2 shifted for structures and 3×3 shifted for energies, which are extrapolated from a Gaussian smearing of 0.2 eV. Each energy had a search for lower electronic states. rev-vdW-DF2's also tested for a magnet, and the other methods have spin only where it found one. Wavenumbers are with the slab held still, so by the reduced mass the stretch of a bond to one of its atoms is too low, by up to about half where that atom is much the lighter. Reactants and products are each at their lowest found, and apart, from runs that aren't among those timed here. Atoms count as bonded within 1.22 times the sum of their covalent radii plus 0.1 Å, and hollows of different stacking aren't told apart.", "search": "The learned potential PET-MAD began 18 scans and 40 guesses with the bonds half made, and refined the lowest, which it also tried at 24 other places. Another learned potential climbed from 32 copies of the lowest tops. DFT tried 3 of the lowest paths, and a lower one may exist. Moves between sites and conformers are taken to be faster than the step. One calculator jumped between all these structures, which is the likely cause of any warning on its trajectory's energy.", "known_errors": ["Against 15 barriers of small molecules on Ru, Rh, Ir and NiAl, derived from measurements (three are those of functionals that match molecular beams, one of them RPBE), the mean absolute error was 0.41 eV (46% of the mean size) in rev-vdW-DF2, 0.50 (55%) in r²SCAN+rVV10, 0.35 (39%) in optB88-vdW and 0.16 (18%) in RPBE. On average rev-vdW-DF2 put the 7 from the gas 0.56 eV (77%) too low, the 5 splittings on the surface 0.29 eV (31%) too low and the 3 recombinations 0.28 eV (22%) too high. In rev-vdW-DF2, 29 differences between them of over 0.2 eV (0.87 on average) were 58% off, and 86% had the right sign. So rev-vdW-DF2 missed our pass mark (0.2 eV and 25%, with differences under 50% off and 85% right in sign). RPBE met it. Trends between faces are barely tested. No measured case had a halogen, a precursor or a large ligand, or was on Mo or a silicide.", "In all 26 whole reactions that were checked against tabulated enthalpies (of metal halides, carbonyls and RuO₄), all four methods put the way from the gaseous precursor to the film too far uphill, by a mean 1.6 to 1.9 eV a molecule (47% to 57% of the mean size). Their spread doesn't show this error, and how it's shared among the steps is unknown.", "A random 162 steps were searched again on PET-MAD alone, about three times as hard and from another seed. In rev-vdW-DF2 its top was over 0.1 eV lower (about 14% of a typical barrier) in 24, and that much higher in 11. Only 10 of the lower ones were converged saddles that lead to the products, and those were at most 0.5 eV lower.", "As a test of the program alone, VASP made r²SCAN+rVV10 single points on the same structures for 1099 steps of smaller fragments without spin. Its barriers differed from our DFT code's by a mean 0.004 eV (0.6% of their mean size), and by at most 0.03."], "outcome": "The top is a saddle that was converged on DFT's forces, with a negative curvature along its mode. DFT relaxations from its two sides gave the structures before and after it. Those could stop at 0.05 eV/Å, so either may be a shelf and no true minimum.", "top_above_the_reactants_eV": {"rev-vdW-DF2": 1.14, "r²SCAN+rVV10": 1.0, "optB88-vdW": 1.07, "RPBE": 1.04, "range": "0.14 eV, 13% of their mean size (0.14 eV without RPBE)"}, "reaction_energy_eV": {"rev-vdW-DF2": 1.13, "r²SCAN+rVV10": 1.03, "optB88-vdW": 1.09, "RPBE": 1.02, "range": "0.11 eV, 10% of their mean size (0.10 eV without RPBE)", "signs": "agree"}, "rates": {"about": "By transition-state theory, at kT/h over the highest in free energy of the top and the two sides, with no tunnelling, diffusion or count of equivalent paths. Where two fragments meet, a constant is per site, and is to be multiplied by both coverages. The adsorbate's atoms vibrate harmonically on a rigid slab, with imaginary modes and those under 50 cm⁻¹ raised to that, which understates the entropy of what is loosely bound.", "°C": [200, 300, 400], "forward": {"rev-vdW-DF2_zero_point_change_to_the_top_eV": -0.02, "rev-vdW-DF2_prefactor_over_the_top_at_300_°C_per_s": "1.1e+13", "log10_rate_constant_per_s": {"rev-vdW-DF2": [1.1, 3.2, 4.7], "r²SCAN+rVV10": [2.6, 4.4, 5.7], "optB88-vdW": [1.9, 3.9, 5.3], "RPBE": [2.2, 4.1, 5.4], "range": [1.5, 1.2, 1.0], "range_without_RPBE": [1.5, 1.2, 1.0]}}, "backward": {"rev-vdW-DF2_zero_point_change_to_the_top_eV": -0.01, "rev-vdW-DF2_prefactor_over_the_top_at_300_°C_per_s": "2.8e+12", "log10_rate_constant_per_s": {"rev-vdW-DF2": [12.5, 12.5, 12.5], "r²SCAN+rVV10": [12.9, 12.8, 12.8], "optB88-vdW": [12.8, 12.7, 12.7], "RPBE": [12.3, 12.3, 12.4], "range": [0.6, 0.5, 0.4], "range_without_RPBE": [0.4, 0.3, 0.3]}}}, "in_rev-vdW-DF2": {"apart": {"TiCl2*": "Ti to 2 Si and 3 Ti; Cl to 1 Ti (×2)", "TiCl*": "Ti to 2 Si and 3 Ti; Cl to 1 Ti", "Cl*": "Cl to 1 Ti"}, "along_the_path": {"before": {"eV_against_the_top_on_the_structures_mesh": -0.76, "parting_Ti1–Cl3_Å": 2.37, "bonded": "Ti to 3 Si and 2 Ti; Cl to 1 Ti (×2)"}, "top": {"eV_against_the_top_on_the_structures_mesh": 0.0, "parting_Ti1–Cl3_Å": 3.78, "bonded": "Ti to 2 Si and 3 Ti; Cl to 1 Ti (×2)"}, "after": {"eV_against_the_top_on_the_structures_mesh": -0.06, "parting_Ti1–Cl3_Å": 4.76, "bonded": "Ti to 2 Si and 3 Ti; Cl to 1 Ti (×2)"}}, "at_the_top": {"bonds_to_the_slab_Å": {"Ti1–Ti(s)": [2.46, 2.97, 3.25], "Ti1–Si(s)": [2.67, 2.81], "Cl2–Ti(s)": [2.54], "Cl3–Ti(s)": [2.29]}, "own_bonds_Å": {"Ti1–Cl2": 2.39}, "bader_charge_e": -0.31, "bader_charges_e": {"Ti1": 1.0, "Cl2": -0.68, "Cl3": -0.63}, "work_function_eV": {"clean": 4.59, "with_it": 4.82}, "d_band_centre_of_the_bonded_atoms_when_clean_eV": 1.02, "moment_of_the_cell_μB": 1.72, "largest_move_of_a_slab_atom_Å": 0.36, "wavenumbers_cm-1": "24i 63 72 75 92 160 208 272 302", "structure_Å": "Ti1 0.00 0.00 1.29; Cl2 -1.78 1.29 2.23; Cl3 3.49 1.16 2.19; Si(s) -1.59 -0.40 -0.81; Ti(s) 0.71 0.80 -0.92; Ti(s) 0.10 -2.41 -0.44; Ti(s) -2.09 1.99 -0.20; Si(s) 2.21 -1.16 0.00; Ti(s) 3.83 0.98 -0.06"}}, "run_times": ["a search for a fragment's poses with the learned potential PET-MAD (67 atoms): 349 s on 16 vCPUs (AMD EPYC).", "a search for a step's saddles with the learned potential PET-MAD (67 atoms): 609 s on 16 vCPUs (Intel Xeon).", "rev-vdW-DF2 search for a saddle and its ends in our DFT code, with the learned potential PET-MAD choosing the steps (67 atoms): 1,482 s on 16 vCPUs (Intel Xeon).", "rev-vdW-DF2 relaxation of a slab in our DFT code (64 atoms): 52 s on 16 vCPUs (Intel Xeon).", "rev-vdW-DF2 single point on a slab in our DFT code, with a search for lower electronic states, 3 runs (64 to 67 atoms): 15 to 397 s each on 16 vCPUs (AMD EPYC, Intel Xeon).", "r²SCAN+rVV10 single point on a slab in our DFT code, with a search for lower electronic states, 2 runs (64 to 67 atoms): 273 to 335 s each on 16 vCPUs (Intel Xeon).", "optB88-vdW single point on a slab in our DFT code, with a search for lower electronic states, 2 runs (64 to 67 atoms): 37 to 161 s each on 16 vCPUs (AMD EPYC, Intel Xeon).", "RPBE single point on a slab in our DFT code, with a search for lower electronic states, 2 runs (64 to 67 atoms): 58 to 336 s each on 16 vCPUs (Intel Xeon).", "searches for saddles and their ends with a learned potential, and not DFT (67 atoms): 19 s on one shared H100.", "rev-vdW-DF2 force constants of an adsorbate by finite differences in our DFT code (67 atoms): 183 s on 16 vCPUs (AMD EPYC)."]}